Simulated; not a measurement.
{"formula": "GdAmV2O8", "space_group": "I-4m2", "property": "orbital make-up of the electronic states", "method": {"name": "r²SCAN, with Löwdin's projections of the states", "program": "our DFT code", "known_error": "In our tests on 61 crystals, our DFT code and VASP agreed within 0.05 eV on a centre and 1 point on a share nine times in ten, but another choice of orbitals often changes a share by 10 to 60% of itself, and typically moves a centre by 0.1 eV, or by 0.3 for an early metal's d and 0.7 for a metal's p."}, "notes": ["Our DFT code projects the states on free atoms' orbitals, made orthogonal by Löwdin's method, and our own script averages over energy, so counts and shares are approximate.", "A shell's centre is the mean energy of the middle 80% of its filled states, over all its element's atoms, and its marks are the means around their 10% and 90% points. Its count includes its share of the bonds, so a formally empty shell has one too.", "What a shell has below the lowest energy that is counted, as in the 2s bands of N, O and F, is left out, so its count can be short.", "r²SCAN puts Gd's filled 4f states about 3 eV too high, and its empty ones too low.", "Energies are from the valence-band top, and states are counted down to −12 eV. A shell may have gaps between its marks, so its centre is a mean and needn't be a level. Weight in a distant band can pull a mark far out, and the centre too.", "In reality the 5f states of Am are much changed by spin–orbit coupling and by correlation, which are left out, so their figures are only a rough guide.", "The shares of the highest filled and the lowest empty state are means over any states that are degenerate with them. Those within 0.3 eV can differ, since a flatter band nearby can outweigh that state.", "The rest of the states lies in shells that aren't named, such as most elements' outer s, or in no orbital, as between the atoms. Most metals' empty p shells aren't projected on, so their neighbours' counts and shares take in part of that weight.", "The d shells of Gd and Am are wide enough to take in part of the neighbours' states, so their weight in the filled states can be too high.", "These states are calculated without spin–orbit coupling, which would split Gd 4f.", "The remaining notes are on the crystal's structure and ground state.", "Nearly all the compounds of Am from which the hull is built are copies of like elements' compounds, so a missing competing phase is likelier than usual.", "A partly filled 5f shell has several states in r²SCAN, and a calculation can end in one that is up to 0.1 eV per atom above the lowest, with another gap and another ranking of the magnetic orders. In our tests against measurement, r²SCAN bound trivalent americium too weakly, by about 0.8 eV for each Am atom, and tetravalent by 0.4. So it can make americium divalent where it really isn't.", "The ground state's moments on americium are the spins alone, without the orbital moments that spin–orbit coupling brings. In trivalent americium, the usual kind, the orbital moment cancels the spin, so americium may really have no moment.", "r²SCAN puts the filled 5f levels of americium too high and the empty ones too low, so the real gap may be much wider than r²SCAN's, as it was by 1.5 to 2 eV in our tests of three dioxides.", "The ground state's two gaps alone don't show whether spin–orbit coupling has inverted the bands.", "With spin–orbit coupling a gap in r²SCAN is usually too narrow, unless the bands are inverted, so it needn't be nearer the real one than the gap without.", "r²SCAN can choose the wrong magnetic order, or give one to a crystal that really has none."], "values": {"filled_shells": {"Gd 5d": {"electrons_per_atom": 1.1, "centre_eV": -4.63, "lower_mark_eV": -5.8, "upper_mark_eV": -3.1}, "Gd 4f": {"electrons_per_atom": 7.1, "centre_eV": -4.11, "lower_mark_eV": -4.6, "upper_mark_eV": -3.5}, "Am 6d": {"electrons_per_atom": 1.1, "centre_eV": -4.7, "lower_mark_eV": -5.8, "upper_mark_eV": -3.1}, "Am 5f": {"electrons_per_atom": 6.1, "centre_eV": -0.59, "lower_mark_eV": -2.5, "upper_mark_eV": -0.1}, "V 3d": {"electrons_per_atom": 2.9, "centre_eV": -5.05, "lower_mark_eV": -5.8, "upper_mark_eV": -3.9}, "O 2p": {"electrons_per_atom": 4.8, "centre_eV": -4.04, "lower_mark_eV": -5.6, "upper_mark_eV": -2.6}}, "shares_within_0.3_eV_of_the_valence_band_top_percent": {"Am 5f": 89, "O 2p": 7, "V 3d": 2, "the rest": 1}, "shares_within_0.3_eV_of_the_conduction_band_bottom_percent": {"Am 5f": 89, "O 2p": 5, "V 3d": 3, "Am 6d": 1, "the rest": 2}, "shares_of_the_highest_filled_state_percent": {"Am 5f": 86, "O 2p": 10, "V 3d": 1, "Am 6d": 1, "the rest": 2}, "shares_of_the_lowest_empty_state_percent": {"Am 5f": 90, "O 2p": 4, "V 3d": 3, "Am 6d": 1, "the rest": 2}}, "structure": {"cell": {"a": 7.257, "c": 6.378}, "sites": [["Gd", "2a", 0, 0, 0], ["Am", "2c", 0, 0.5, 0.25], ["V", "2b", 0, 0, 0.5], ["V", "2d", 0, 0.5, 0.75], ["O", "8i", 0.1804, 0, 0.6729], ["O", "8i", 0.3169, 0, 0.0812]], "relaxed_in": "r²SCAN", "starting_structure": "a guess, made by putting other elements into another crystal's structure, with its cell estimated from like compounds, by learned potentials and a fit to DFT's volumes"}, "ground_state": {"method": "r²SCAN", "program": "our DFT code", "energy_above_hull_meV_per_atom": 1, "magnetic_order": "antiferromagnetic"}, "run_times": {"this_property": ["Our DFT code, r²SCAN single point with density of states (24 atoms, 108 k-points, 600-point k-mesh for the density of states, spin-polarised): 11 min on 16 vCPUs (Intel Xeon)."]}}